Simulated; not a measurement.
{"material": "amorphous Si₆₅B₂₉Y₆ oxynitride with 38% N", "family": "silicate glasses and oxynitrides", "design": {"base": "Si", "second": "B", "second_percent": 29, "third": "Y", "third_percent": 6, "fourth": null, "fourth_percent": 0, "nitrogen": 38}, "nominal_atomic_percent": {"B": 11.45, "N": 23.0, "O": 37.53, "Si": 25.66, "Y": 2.37}, "method": "One cell of this glass, which learned potentials quenched from the melt and DFT then relaxed. One cell's values scatter about the glass's. Springs kept the hot anions from pairing. So fast a quench leaves more disorder than a real glass has, and the composition may really crystallise or unmix. VASP then calculated the cells in r²SCAN+rVV10 at one k-point, without spin. A cell counts as relaxed if no force is over 0.15 eV/Å. A learned potential proposes how the ions follow a strain or a field, and directions in which it slides are pinned. That can leave one cell's modulus a fifth too high. The moduli are Voigt's averages, an upper bound. Neighbours are counted within 1.32 times the cation's usual distance to its three nearest anions, and their means are over the cations. The mean bond length averages each kind of bond's median. The formation energy is from the elements' crystals and molecules, whose runs had their own cutoff and k-meshes, with no correction. The electrons' responses are plain r²SCAN's. The spectrum is of independent electrons on a finer mesh, with the empty bands raised by HSE06's shift. Tauc's line is fitted where α is 30,000 to 200,000 per cm, and no gap is given where it ends well below the cells' lowest transitions. The index is at 633 nm, from ε∞ in a finite field, with that spectrum's dispersion.", "check_against_measurements": {"summary": "Against measurements on dense films and bulk glasses of oxides and oxynitrides, this method's mean error, and its root-mean-square error in a change, were: density 1% low and 5% (45 cases); Young's modulus 18% low and 21% (29 cases); index 1% high and 3% (34 cases); dielectric constant κ 3% low and 37% (76 cases); Tauc gap 13% low and 23% (31 cases, and 1 with no value). Over amorphous materials of all sorts, they were 1% high and 2% for 50 bond lengths, and 1% high and 13% for 53 coordination numbers. No formation energy or thermal conductivity was compared.", "properties": {"density": {"bar": "met", "least_change_taken_as_resolved": "12%"}, "Young's modulus": {"bar": "missed, with an error in a change of 21% (23% among films), against a bar of 11% and 64% for predicting no change", "least_change_taken_as_resolved": "26%"}, "refractive index": {"bar": "missed, with an error in a change of 4.1% among films, against a bar of 3.5% and 19% for predicting no change", "least_change_taken_as_resolved": "7%"}, "dielectric constant κ": {"bar": "missed, with an error in a change of 37% (45% among films), against a bar of 15% and 90% for predicting no change", "least_change_taken_as_resolved": "57%"}, "Tauc gap": {"bar": "missed, with an error in a change of 23%, against a bar of 9% and 39% for predicting no change", "least_change_taken_as_resolved": "26%"}, "mean bond length": {"bar": "missed, with an error in a change of 2.7% among films, against a bar of 2% and 22% for predicting no change", "least_change_taken_as_resolved": "4%"}, "mean coordination number": {"bar": "missed, with an error in a change of 13% (15% among films), against a bar of 10% and 69% for predicting no change", "least_change_taken_as_resolved": "17%"}}}, "caution": "Some of these results are doubtful; see the notes after them.", "atoms_in_the_cell": {"B": 12, "N": 23, "O": 38, "Si": 25, "Y": 3}, "density_g_per_cm3": 2.76, "youngs_modulus_gpa": 118.762, "mean_coordination": 3.9, "mean_bond_length_angstrom": 1.704, "formation_energy_ev_per_atom": -2.171, "static_dielectric_constant": 6.248, "refractive_index": 1.724, "tauc_gap_ev": 5.76, "bulk_modulus_gpa": 76.198, "shear_modulus_gpa": 47.879, "electronic_dielectric_constant": 2.915, "hse06_gap_between_levels_at_gamma_ev": 5.224, "failures": [], "structure_from_the_learned_potential": {"cubic_cell_side_angstrom": 10.707, "positions_angstrom": {"B": [[5.09, 6.024, 4.175], [8.767, 2.886, 7.509], [9.175, 7.224, 0.523], [0.633, 7.325, 5.203], [5.566, 10.61, 5.197], [1.987, 5.91, 6.269], [6.58, 6.299, 5.801], [8.174, 6.813, 9.071], [7.236, 0.482, 4.66], [3.581, 5.526, 10.041], [1.649, 10.344, 0.277], [3.726, 3.964, 4.408]], "N": [[1.331, 2.993, 7.603], [2.991, 5.169, 6.921], [5.937, 7.909, 1.11], [6.39, 1.937, 9.505], [7.33, 3.113, 7.07], [4.554, 6.386, 2.897], [5.848, 6.042, 7.006], [10.013, 2.011, 2.425], [0.407, 2.546, 10.218], [9.48, 3.993, 6.917], [6.883, 7.372, 9.217], [6.685, 0.277, 5.946], [8.664, 8.518, 0.16], [0.514, 3.022, 4.911], [8.451, 3.28, 0.368], [2.507, 4.673, 9.595], [4.031, 5.561, 0.7], [4.79, 4.806, 4.894], [8.935, 0.828, 0.041], [2.061, 1.359, 3.318], [4.669, 3.598, 7.767], [5.989, 0.201, 3.78], [9.345, 1.779, 8.101]], "O": [[10.052, 6.911, 1.473], [4.38, 2.047, 2.102], [4.482, 9.82, 5.499], [4.295, 6.345, 9.175], [0.139, 10.349, 3.883], [7.719, 5.656, 5.5], [10.473, 7.941, 6.053], [8.651, 6.118, 10.381], [3.313, 2.906, 5.172], [8.99, 10.073, 2.221], [2.557, 9.297, 7.35], [6.714, 5.259, 1.248], [1.773, 6.186, 2.066], [4.582, 0.229, 7.919], [10.419, 4.663, 2.786], [0.385, 8.479, 8.547], [2.434, 0.62, 0.836], [6.792, 1.479, 1.52], [0.36, 10.035, 0.59], [0.15, 7.037, 3.954], [6.809, 4.564, 9.368], [8.507, 0.771, 4.333], [3.034, 4.262, 3.277], [4.821, 10.372, 1.475], [5.95, 6.975, 4.729], [8.62, 3.55, 4.388], [8.79, 9.373, 7.546], [2.327, 9.678, 9.963], [9.108, 6.841, 8.13], [2.254, 3.192, 1.244], [2.638, 9.342, 3.478], [0.716, 5.398, 6.273], [6.493, 9.964, 9.94], [0.876, 0.39, 8.452], [1.996, 7.081, 5.531], [3.027, 2.292, 9.467], [1.919, 0.564, 5.544], [4.955, 8.412, 7.697]], "Si": [[6.873, 8.52, 10.541], [4.63, 4.896, 6.64], [7.489, 1.824, 0.089], [4.114, 9.652, 7.121], [5.477, 7.038, 8.321], [0.269, 1.89, 8.557], [1.747, 10.529, 4.035], [2.769, 1.82, 1.937], [9.842, 8.21, 7.514], [1.503, 9.631, 8.508], [7.649, 4.713, 0.04], [1.991, 3.215, 10.36], [9.835, 2.252, 0.648], [9.628, 0.465, 3.21], [6.234, 3.276, 8.421], [0.252, 6.175, 2.615], [8.172, 4.129, 5.866], [0.366, 3.83, 6.454], [5.521, 0.875, 2.278], [1.938, 2.066, 4.854], [3.214, 5.486, 2.201], [9.41, 10.008, 0.664], [5.464, 6.334, 1.342], [10.064, 3.305, 3.625], [2.9, 3.77, 8.111]], "Y": [[4.486, 0.559, 9.985], [4.698, 8.827, 3.023], [7.541, 0.287, 8.025]]}}, "structure_relaxed_by_dft": {"cubic_cell_side_angstrom": 10.686, "positions_angstrom": {"B": [[5.097, 6.003, 4.164], [8.755, 2.869, 7.469], [9.16, 7.223, 0.516], [0.636, 7.31, 5.18], [5.549, 10.611, 5.199], [1.991, 5.9, 6.253], [6.581, 6.324, 5.789], [8.143, 6.783, 9.048], [7.233, 0.507, 4.689], [3.558, 5.542, 10.006], [1.643, 10.318, 0.29], [3.744, 3.94, 4.408]], "N": [[1.338, 2.968, 7.573], [2.992, 5.148, 6.89], [5.922, 7.898, 1.129], [6.379, 1.943, 9.488], [7.311, 3.126, 7.042], [4.541, 6.348, 2.891], [5.836, 6.055, 6.982], [9.991, 1.997, 2.424], [0.41, 2.536, 10.19], [9.474, 3.968, 6.883], [6.863, 7.354, 9.208], [6.669, 0.269, 5.962], [8.642, 8.507, 0.151], [0.531, 3.021, 4.883], [8.442, 3.276, 0.373], [2.48, 4.693, 9.563], [4.026, 5.542, 0.681], [4.816, 4.78, 4.881], [8.918, 0.827, 0.041], [2.081, 1.344, 3.309], [4.667, 3.61, 7.766], [5.98, 0.248, 3.792], [9.328, 1.762, 8.068]], "O": [[10.048, 6.912, 1.454], [4.374, 2.063, 2.057], [4.454, 9.821, 5.484], [4.259, 6.384, 9.145], [0.138, 10.313, 3.862], [7.723, 5.677, 5.494], [10.464, 7.92, 6.042], [8.632, 6.104, 10.367], [3.335, 2.871, 5.165], [8.933, 10.052, 2.23], [2.539, 9.246, 7.337], [6.696, 5.239, 1.255], [1.77, 6.153, 2.036], [4.503, 0.263, 7.914], [10.391, 4.653, 2.749], [0.385, 8.421, 8.554], [2.42, 0.643, 0.812], [6.772, 1.461, 1.51], [0.361, 10.019, 0.633], [0.145, 7.012, 3.939], [6.804, 4.558, 9.349], [8.506, 0.782, 4.358], [3.028, 4.246, 3.29], [4.784, 10.343, 1.509], [5.94, 6.982, 4.707], [8.607, 3.562, 4.368], [8.784, 9.333, 7.552], [2.323, 9.626, 9.968], [9.076, 6.799, 8.102], [2.241, 3.218, 1.244], [2.625, 9.292, 3.469], [0.717, 5.39, 6.267], [6.455, 9.948, 9.935], [0.872, 0.364, 8.468], [2.003, 7.065, 5.503], [3.031, 2.321, 9.451], [1.913, 0.544, 5.534], [4.979, 8.444, 7.669]], "Si": [[6.849, 8.502, 10.533], [4.634, 4.892, 6.625], [7.474, 1.823, 0.091], [4.085, 9.653, 7.103], [5.46, 7.051, 8.297], [0.27, 1.873, 8.53], [1.744, 10.493, 4.019], [2.76, 1.833, 1.921], [9.831, 8.16, 7.506], [1.5, 9.58, 8.511], [7.639, 4.704, 0.048], [1.975, 3.241, 10.336], [9.821, 2.242, 0.646], [9.6, 0.458, 3.215], [6.23, 3.274, 8.401], [0.252, 6.166, 2.591], [8.162, 4.143, 5.847], [0.379, 3.817, 6.428], [5.502, 0.878, 2.284], [1.948, 2.05, 4.848], [3.209, 5.445, 2.181], [9.384, 9.991, 0.676], [5.448, 6.321, 1.338], [10.051, 3.299, 3.606], [2.901, 3.753, 8.097]], "Y": [[4.479, 0.571, 9.987], [4.69, 8.797, 3.048], [7.536, 0.257, 8.028]]}}, "notes_on_the_results": {"known_limit": "Over the 6 cells of amorphous Si₆₅B₂₉Y₆ oxynitride with 38% N, 6 of the 69 B atoms have only two neighbours. The learned potential's fast quench often leaves such atoms, so boron's coordination here, and the properties that depend on it, needn't be a real glass's."}, "run_times": ["melt and quench on the learned potential PET-MAD-S 1.6 (with VASP's single points, to correct its pressure), 6 runs (99 to 104 atoms): 7,289 to 7,922 s each on 4 vCPUs (AMD EPYC).", "r²SCAN+rVV10 relaxation in VASP, 6 runs (99 to 104 atoms): 202 to 665 s each on 16 vCPUs (AMD EPYC, Intel Xeon).", "r²SCAN response to a field in VASP, 4 runs (99 to 101 atoms): 1,234 to 2,147 s each on 16 vCPUs (AMD EPYC).", "r²SCAN+rVV10 force constants in VASP, 4 runs (99 to 101 atoms): 417 to 691 s each on 16 vCPUs (AMD EPYC, Intel Xeon).", "r²SCAN+rVV10 elastic constants in VASP, 6 runs (99 to 104 atoms): 580 to 1,120 s each on 16 vCPUs (AMD EPYC, Intel Xeon).", "HSE06 levels in VASP, 4 runs (99 to 101 atoms): 106 to 188 s each on 16 vCPUs (AMD EPYC, Intel Xeon).", "r²SCAN optical spectrum in VASP, 4 runs (99 to 101 atoms): 349 to 516 s each on 16 vCPUs (AMD EPYC, Intel Xeon)."]}